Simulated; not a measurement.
{"formula": "Sr4Se3S", "space_group": "P2/c", "property": "effective masses", "method": {"name": "r²SCAN+rVV10 without spin–orbit coupling or phonons, as the bare bands' conductivity masses, averaged over each edge's carriers at 300 K", "program": "The DFT code and BoltzTraP2 26.3.1", "known_error": "In our tests against HSE06 with spin–orbit coupling, r²SCAN's mean masses were 8% off for the electrons of 12 semiconductors and 13% off for the holes of nine, which were mostly too light."}, "notes": ["A carrier's mass is the harmonic mean over directions.", "The distance to the next band is the least at one k-point, among the states within 0.1 eV of the edge.", "The remaining notes are on the crystal's structure and ground state.", "The gap in r²SCAN+rVV10 is typically 20 to 30% too narrow, by our tests."], "values": {"electron_mass_mₑ": 0.4, "electron_masses_by_direction_mₑ": {"at 5° from [101]": 0.39, "across that direction": 0.4}, "electron_density_of_states_mass_mₑ": 0.97, "effective_density_of_conduction_states_at_300_K_per_cm3": 2.4e+19, "conduction_bottom_at": "Γ", "distance_to_the_next_conduction_band_eV": 0.0, "hole_mass_mₑ": 0.87, "hole_masses_by_direction_mₑ": {"at 16° from a": 0.86, "at 16° from the normal to the ab plane": 0.88, "along b": 0.89}, "hole_density_of_states_mass_mₑ": 1.4, "effective_density_of_valence_states_at_300_K_per_cm3": 4.4e+19, "valence_top_at": "Γ", "distance_to_the_next_valence_band_eV": 0.0}, "structure": {"cell": {"a": 7.578, "b": 8.75, "c": 7.574, "beta": 109.48}, "sites": [["Sr", "4g", 0.2516, 0.1286, 0.0039], ["Sr", "4g", 0.2567, 0.3786, 0.4987], ["Se", "2e", 0, 0.1258, 0.25], ["Se", "2e", 0, 0.6242, 0.25], ["Se", "2f", 0.5, 0.8742, 0.25], ["S", "2f", 0.5, 0.3761, 0.25]], "relaxed_in": "r²SCAN+rVV10", "starting_structure": "a calculated one from the Alexandria database"}, "ground_state": {"method": "r²SCAN+rVV10", "program": "dft", "energy_above_hull_meV_per_atom": 5, "magnetic_order": "none"}, "run_times": {"this_property": ["r²SCAN+rVV10 single point with band energies, 6 runs (16 atoms, 3×3×3 k-mesh): from 11 s (bands at 40 k-points) to 40 s (bands at 320 k-points) on 16 vCPUs (AMD EPYC), summing to 2.9 min.", "BoltzTraP2, band interpolation and Boltzmann transport (16 atoms, 7 bands, 785 irreducible k-points): 18 s on 4 vCPUs (Intel Xeon).", "Together these used 47 vCPU-minutes."]}}